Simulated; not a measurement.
{"formula": "GdPdBi", "space_group": "F-43m", "property": "relaxed structure and formation energy", "method": {"name": "r²SCAN+rVV10", "program": "dft", "known_error": "On compounds with a large volume per atom in our tests, it missed measured formation enthalpies by 0.06 eV per atom and volumes by 1.7% on average. Its competing phases and elements may have used one too. Put on one zero, their energies agreed within 0.13 meV per atom in nine of ten, but about one magnetic run in fifty ended in another state."}, "notes": ["A learned potential took the relaxation's first steps, and DFT finished it. No distortion of lower symmetry was looked for, except any that an order of spins or orbitals brings, so the crystal may be unstable against one.", "The values with spin–orbit coupling rest on a further run, with no atom moved and the spins started along c. All the others leave it out. In our tests on four compounds of Pb, formation energies lay 0.12 eV per atom below measured enthalpies on average without the coupling, and 0.03 below with it.", "The hull is built from a list of measured and predicted phases of these elements, in the same method. Most of those were relaxed by a learned potential and then loosely by DFT, which in a few left the potential's cell as it was.", "In our tests the cohesive energies of 22 transition metals missed by 0.4 eV per atom on average, and a compound carries its elements' errors in proportion.", "Without spin–orbit coupling, which lowers free atoms of Tl, Pb, Bi and Po, the cohesive energy is too high.", "Its gap is called direct or indirect in the zone of the magnetic cell, which is twice as large as the crystal's primitive cell and folds its bands.", "Its two gaps alone don't show whether spin–orbit coupling has inverted the bands.", "Without spin–orbit coupling, the gap in r²SCAN+rVV10 of a compound of Pb, Bi or Po can be far wider than the real one, as it is in PbTe and Bi₂Te₃.", "With spin–orbit coupling a gap in r²SCAN+rVV10 is usually too narrow, unless the bands are inverted, so it needn't be nearer the real one than the gap without.", "r²SCAN+rVV10 can choose the wrong magnetic order, or give one to a crystal that really has none."], "structure": {"cell": {"a": 6.694}, "sites": [["Gd", "4a", 0, 0, 0], ["Pd", "4c", 0.25, 0.25, 0.25], ["Bi", "4b", 0.5, 0.5, 0.5]], "relaxed_in": "r²SCAN+rVV10", "before_relaxation": {"source": "a calculated one from the Materials Project", "space_group": "F-43m", "cell": {"a": 6.736}, "sites": [["Gd", "4a", 0, 0, 0], ["Pd", "4c", 0.25, 0.25, 0.25], ["Bi", "4b", 0.5, 0.5, 0.5]]}}, "values": {"formation_energy_eV_per_atom": -1.021, "energy_above_hull_meV_per_atom": 0, "cohesive_energy_eV_per_atom": 4.78, "band_gap_eV": 0.25, "gap_is_direct": false, "least_direct_gap_eV": 0.32, "density_g_per_cm3": 10.47, "volume_Å3_per_atom": 25.0, "magnetic_order": "antiferromagnetic", "kind_of_order_is_decided_in_this_method": true, "net_moment_μB_per_formula_unit": 0.0, "formation_energy_with_spin_orbit_eV_per_atom": -0.99, "band_gap_with_spin_orbit_eV": 0.1, "dimensions_of_bonding": 3, "is_polar": false, "nearest_neighbours_Å": {"Gd–Pd": 2.9, "Pd–Bi": 2.9}, "neighbours": {"Gd": "4 Pd at 2.90 Å and 6 Bi at 3.35 Å", "Pd": "4 Bi at 2.90 Å and 4 Gd at 2.90 Å", "Bi": "4 Pd at 2.90 Å and 6 Gd at 3.35 Å"}, "lowest_mixture_of_other_formulas": [{"formula": "Gd3Pd3Bi4", "space_group": "I-43d", "share_of_atoms": 0.556, "formation_energy_eV_per_atom": -0.825, "structure_is_by_analogy": true}, {"formula": "GdBi", "space_group": "Fm-3m", "share_of_atoms": 0.222, "formation_energy_eV_per_atom": -1.101, "structure_is_from": "the Materials Project"}, {"formula": "GdPd3", "space_group": "Pm-3m", "share_of_atoms": 0.222, "formation_energy_eV_per_atom": -0.857, "structure_is_from": "the Materials Project"}], "energy_above_that_mixture_meV_per_atom": -127}, "measured": ["The measured magnetic order is antiferromagnetic, down to 1.7 K, by magnetic susceptibility, on a polycrystal (Gofryk et al., arXiv:1106.3763, 2011).", "The measured Néel temperature is 13.2 K, from the heat capacity and magnetisation, on a single crystal (Nakajima et al., arXiv:1501.04096, 2015).", "The measured Weiss temperature is −49.6 K, from the magnetic susceptibility, on a single crystal (Nakajima et al., arXiv:1501.04096, 2015).", "The measured effective moment of the f ion is 7.66 μB, at high temperatures, from a Curie–Weiss fit, on a single crystal (Nakajima et al., arXiv:1501.04096, 2015).", "A real order can be non-collinear, or repeat over a longer distance than any of the few arrangements that are calculated.", "Measured: band gap 0.08 eV (polycrystal, Arrhenius slope of high-temperature resistivity).", "Measured: band gap 0.07 eV (polycrystal, thermal activation of resistivity above room temperature)."], "notes_on_the_results": {"notes": ["The formation energy is relative to ferromagnetic hcp Gd, fcc Pd (ferromagnetic in r²SCAN+rVV10, unlike the real metal; the moments lower it by about 10 meV per atom) and rhombohedral Bi.", "Learned potentials relaxed some other structures of this formula and put them higher, and DFT didn't calculate them. The nearest are in space groups P6_3mc and P6_3/mmc, and are estimated to lie about 80 and 160 meV per atom higher.", "The relaxed crystal is itself among the listed phases, one from the Materials Project, and the Materials Project or the COD lists a sample in its space group."]}, "run_times": {"relaxation_and_ground_state": ["r²SCAN+rVV10 single point, 6 runs (spin-polarised): from 7 s (3 atoms, 9×9×9 k-mesh, light settings) to 20 s (6 atoms, 432 k-points, light settings) on 4 vCPUs (AMD EPYC), summing to 70 s.", "r²SCAN+rVV10 single point, 2 runs (spin-polarised): 17 s (12 atoms, 216 k-points, light settings) and 20 s (6 atoms, 1,372 k-points) on 16 vCPUs (AMD EPYC).", "r²SCAN+rVV10 relaxation (3 atoms, 8×8×8 k-mesh, spin-polarised, 4 steps): 13 s on 4 vCPUs (AMD EPYC).", "r²SCAN+rVV10 relaxation (3 atoms, 14×14×14 k-mesh, spin-polarised, 3 steps): 10 s on 16 vCPUs (AMD EPYC).", "r²SCAN+rVV10 single point with band energies, 3 runs (6 atoms, 1,372 k-points, spin-polarised): from 12 s (bands at 3 k-points) to 22 s (bands at 99 k-points) on 16 vCPUs (AMD EPYC), summing to 50 s.", "r²SCAN+rVV10+SOC single point with band energies, 2 runs (6 atoms, 108 k-points): 80 s (bands at 9 k-points) and 3.0 min (with a search for the band edges over many further k-points) on 16 vCPUs (AMD EPYC).", "Together these used 1.7 vCPU-hours."]}}